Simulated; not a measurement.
{"formula": "ZnSnSb0.208As1.792", "space_group": "I-42d", "property": "random alloy", "of": {"alloy": "ZnSn(Sb1-xAsx)2", "x": 0.896}, "method": {"name": "r²SCAN+rVV10 on a special quasirandom cell of 96 atoms, at 0 K and without the entropy of mixing; the gap is HSE06's without spin–orbit coupling, self-consistent on one k-point, plus what a dense mesh adds in the end members, and with degenerate band edges averaged", "program": "The DFT code, and icet 4.0 for the arrangement", "known_error": "In our tests on 14 alloys of tetrahedral semiconductors, the gap (with spin–orbit coupling, where that was calculated) was on average 0.2 eV narrower than the measured one (mostly at low temperature); outside the nitrides the bowing was on average 0.1 eV off, and usually too small; and six alloys' interaction parameters lay on average 0.03 eV from those fitted to phase diagrams, usually above."}, "notes": ["The distances are means over each shared site's 4 nearest atoms."], "values": {"band_gap_eV": 0.67, "band_gap_with_spin_orbit_eV": 0.56, "gap_type": "direct", "valence_top_at": "Γ", "conduction_bottom_at": "Γ", "bowing_at_this_x_eV": 0.76, "end_members_gaps_in_this_structure_eV": {"ZnSnSb2": 0.58, "ZnSnAs2": 0.76}, "mixing_energy_meV_per_atom": 7.5, "interaction_parameter_eV_per_shared_site": 0.16, "formation_energy_eV_per_atom": -0.224, "density_g_per_cm3": 5.58, "volume_Å3_per_atom": 25.56, "volume_above_vegards_law_percent": 0.0, "mean_nearest_neighbour_distances_Å": {"Zn–Sb": 2.6, "Zn–As": 2.46, "Sn–Sb": 2.77, "Sn–As": 2.62}}, "structure": {"cell": {"a": 5.884, "c": 11.809}, "sites": [["Zn", "4a", 0, 0, 0], ["Sn", "4b", 0, 0, 0.5], [{"Sb": 0.104, "As": 0.896}, "8d", 0.2257, 0.25, 0.125]], "relaxed_in": "r²SCAN+rVV10", "starting_structure": "one between the relaxed ZnSnSb2 and ZnSnAs2, both begun in the structure of ZnSnSb2, which is a calculated one from the Materials Project"}, "ground_state": {"method": "r²SCAN+rVV10", "program": "dft", "energy_above_hull_meV_per_atom": 7}, "notes_on_the_results": {"notes": ["The gap with spin–orbit coupling is HSE06's, less the 0.11 eV that the coupling takes from r²SCAN+rVV10's gap in this cell.", "The structure is the supercell's average, in ZnSnSb2's symmetry, and the atoms lie up to 0.20 Å from its sites. A learned potential took the relaxation's first steps, and DFT finished it.", "The formation energy is relative to hcp Zn, grey Sn, grey As and rhombohedral Sb."]}, "run_times": {"this_property": ["r²SCAN+rVV10 single point, 6 runs (8 atoms): from 6 s (75 k-points, light settings) to 13 s (6×6×6 k-mesh) on 4 vCPUs (AMD EPYC), summing to 54 s.", "r²SCAN+rVV10 relaxation (8 atoms, 75 k-points, 5 steps): 12 s on 4 vCPUs (AMD EPYC).", "r²SCAN+rVV10 single point with band energies, 4 runs (8 atoms, 5×5×5 k-mesh): from 10 s (bands at 10 k-points) to 19 s (bands at 61 k-points) on 4 vCPUs (AMD EPYC), summing to 50 s.", "r²SCAN+rVV10+SOC single point with band energies (8 atoms, 75 k-points, bands at 8 k-points): 11 s on 16 vCPUs (AMD EPYC).", "r²SCAN+rVV10+SOC single point with density of states (8 atoms, 75 k-points, 600-point k-mesh for the density of states): 2.5 min on 4 vCPUs (Intel Xeon 6975P-C).", "The learned potential PET-MAD, first guess at the structure, which DFT may not use (8 atoms): 8 s on 4 vCPUs (AMD EPYC).", "r²SCAN+rVV10 single point, 7 runs (8 atoms): from 7 s (75 k-points, light settings) to 18 s (96 k-points) on 4 vCPUs (AMD EPYC), summing to 87 s.", "r²SCAN+rVV10 relaxation (8 atoms, 5×5×5 k-mesh, 5 steps): 16 s on 4 vCPUs (AMD EPYC).", "r²SCAN+rVV10 relaxation (96 atoms, 2×2×2 k-mesh, 5 steps): 2.8 min on 16 vCPUs (AMD EPYC).", "r²SCAN+rVV10 single point with band energies, 4 runs (8 atoms): from 8 s (147 k-points, bands at 3 k-points) to 18 s (147 k-points, bands at 70 k-points) on 4 vCPUs (AMD EPYC), summing to 47 s.", "r²SCAN+rVV10 single point with band energies (96 atoms, 1 k-point, bands at 1 k-point): 30 s on 16 vCPUs (AMD EPYC).", "The learned potential PET-MAD, relaxations of the shaken end members, with the choice of their supercell (96 atoms): 66 s on 4 vCPUs (AMD EPYC).", "HSE06 single point with band energies, 4 runs (8 atoms, bands at 4 k-points): from 19 s (12 k-points) to 37 s (75 k-points) on 16 vCPUs (AMD EPYC), summing to 1.7 min.", "icet and the learned potential PET-MAD, search for a special quasirandom structure, and its relaxation to start DFT from (96 atoms): 54 s on 4 vCPUs (AMD EPYC).", "r²SCAN+rVV10+SOC single point with band energies, 2 runs (8 atoms, 12 k-points, bands at 4 k-points): 20 to 29 s each on 4 vCPUs (AMD EPYC).", "r²SCAN+rVV10+SOC single point with band energies (96 atoms, 1 k-point, bands at 1 k-point): 1.9 min on 16 vCPUs (AMD EPYC).", "HSE06 single point with unfolded bands (96 atoms, 1 k-point, bands at 1 k-point): 24 min on 32 vCPUs (AMD EPYC).", "Together these used 15 vCPU-hours.", "Of these, the runs added for a random alloy's supercell (methods run: r²SCAN+rVV10, a learned potential, HSE06, r²SCAN+rVV10+SOC) used 15 vCPU-hours.", "A calculation may also rest on runs that weren't added for it.", "Its runs, timed or not, include those on its pure end members."]}}